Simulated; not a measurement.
{"step": "CH3C* → CH3* + C*", "face": "NbSi₂(10-12)", "about": "Part of a network of reactions for the thermal atomic layer deposition of NbSi2 on itself. The slab was cut from the crystal at rev-vdW-DF2's lattice (a = 4.810, c = 6.607 Å), and is 7.6 Å thick, with its lowest 52% of atoms held and Si outermost. In rev-vdW-DF2 it had the lowest surface energy, by only 1 to 3%, of 24 endings of 6 low-index faces that aren't polar, each in its smallest cell, at chemical potentials midway between those of the film's equilibria with its two neighbouring solids. In rev-vdW-DF2's tests of this slab with Cl, CO and an adatom, a finer k-mesh than the energies' moved an energy of adsorption by up to 0.006 eV (0.5%), a wider cell (where the site was the same) by 0.01 eV (1.0%), and more held layers by 0.03 eV (2.5%), where the percentages are of those energies' mean size.", "method": "Plane-wave PAW DFT in our DFT code. rev-vdW-DF2 made the structures and vibrations, from starts that learned potentials proposed, and r²SCAN+rVV10, optB88-vdW and RPBE are single points on those structures. optB88-vdW is close kin to rev-vdW-DF2, so their agreement shows little, and RPBE has no dispersion, so it binds large fragments too weakly. A star marks what is adsorbed. Each fragment is alone in its cell on a clean face, where a film that grows is crowded and rough. Energies are electronic, with no zero-point energy unless they say so. The slab is Nb27Si60, with its lowest 45 atoms held, in a cell of 1.53 nm² by 22.5 Å, with a dipole correction. Its k-mesh is 2×2 shifted for structures and 3×3 shifted for energies, which are extrapolated from a Gaussian smearing of 0.2 eV. Each energy had a search for lower electronic states. rev-vdW-DF2's also tested for a magnet, and the other methods have spin only where it found one. Wavenumbers are with the slab held still, so by the reduced mass the stretch of a bond to one of its atoms is too low, by up to about half where that atom is much the lighter. Reactants and products are each at their lowest found, and apart, from runs that aren't among those timed here. Atoms count as bonded within 1.22 times the sum of their covalent radii plus 0.1 Å, and hollows of different stacking aren't told apart.", "search": "The learned potential PET-MAD began 18 scans and 40 guesses with the bonds half made, and refined the lowest, which it also tried at 24 other places. Another learned potential climbed from 32 copies of the lowest tops. DFT tried 3 of the lowest paths, and a lower one may exist. Moves between sites and conformers are taken to be faster than the step. One calculator jumped between all these structures, which is the likely cause of any warning on its trajectory's energy.", "known_errors": ["Against 15 barriers of small molecules on Ru, Rh, Ir and NiAl, derived from measurements (three are those of functionals that match molecular beams, one of them RPBE), the mean absolute error was 0.41 eV (46% of the mean size) in rev-vdW-DF2, 0.50 (55%) in r²SCAN+rVV10, 0.35 (39%) in optB88-vdW and 0.16 (18%) in RPBE. On average rev-vdW-DF2 put the 7 from the gas 0.56 eV (77%) too low, the 5 splittings on the surface 0.29 eV (31%) too low and the 3 recombinations 0.28 eV (22%) too high. In rev-vdW-DF2, 29 differences between them of over 0.2 eV (0.87 on average) were 58% off, and 86% had the right sign. So rev-vdW-DF2 missed our pass mark (0.2 eV and 25%, with differences under 50% off and 85% right in sign). RPBE met it. Trends between faces are barely tested. No measured case had a halogen, a precursor or a large ligand, or was on Mo or a silicide.", "A random 162 steps were searched again on PET-MAD alone, about three times as hard and from another seed. In rev-vdW-DF2 its top was over 0.1 eV lower (about 14% of a typical barrier) in 24, and that much higher in 11. Only 10 of the lower ones were converged saddles that lead to the products, and those were at most 0.5 eV lower.", "As a test of the program alone, VASP made r²SCAN+rVV10 single points on the same structures for 1099 steps of smaller fragments without spin. Its barriers differed from our DFT code's by a mean 0.004 eV (0.6% of their mean size), and by at most 0.03."], "outcome": "The top is a saddle that was converged on DFT's forces, with a negative curvature along its mode. DFT relaxations from its two sides gave the structures before and after it. Those could stop at 0.05 eV/Å, so either may be a shelf and no true minimum.", "top_above_the_reactants_eV": {"rev-vdW-DF2": 2.15, "r²SCAN+rVV10": 2.29, "optB88-vdW": 2.14, "RPBE": 2.19, "range": "0.15 eV, 7% of their mean size (0.15 eV without RPBE)"}, "reaction_energy_eV": {"rev-vdW-DF2": 0.34, "r²SCAN+rVV10": 0.33, "optB88-vdW": 0.35, "RPBE": 0.46, "range": "0.13 eV, 35% of their mean size (0.02 eV without RPBE)", "signs": "agree"}, "rates": {"about": "By transition-state theory, at kT/h over the highest in free energy of the top and the two sides, with no tunnelling, diffusion or count of equivalent paths. Where two fragments meet, a constant is per site, and is to be multiplied by both coverages. The adsorbate's atoms vibrate harmonically on a rigid slab, with imaginary modes and those under 50 cm⁻¹ raised to that, which understates the entropy of what is loosely bound.", "°C": [200, 300, 400], "forward": {"rev-vdW-DF2_zero_point_change_to_the_top_eV": -0.1, "rev-vdW-DF2_prefactor_over_the_top_at_300_°C_per_s": "1.2e+13", "log10_rate_constant_per_s": {"rev-vdW-DF2": [-8.8, -4.9, -2.2], "r²SCAN+rVV10": [-10.3, -6.2, -3.2], "optB88-vdW": [-8.7, -4.8, -2.1], "RPBE": [-9.2, -5.3, -2.5], "range": [1.6, 1.4, 1.1], "range_without_RPBE": [1.6, 1.4, 1.1]}}, "backward": {"rev-vdW-DF2_zero_point_change_to_the_top_eV": -0.02, "rev-vdW-DF2_prefactor_over_the_top_at_300_°C_per_s": "1.2e+13", "log10_rate_constant_per_s": {"rev-vdW-DF2": [-6.0, -2.6, -0.2], "r²SCAN+rVV10": [-7.6, -4.0, -1.4], "optB88-vdW": [-5.8, -2.4, -0.1], "RPBE": [-5.1, -1.9, 0.4], "range": [2.5, 2.1, 1.8], "range_without_RPBE": [1.8, 1.6, 1.3]}}}, "in_rev-vdW-DF2": {"apart": {"CH3C*": "C to 1 Nb and 2 Si", "CH3*": "C to 1 Nb and 1 Si; H to 1 Nb", "C*": "C to 3 Nb and 3 Si"}, "along_the_path": {"before": {"eV_against_the_top_on_the_structures_mesh": -1.95, "parting_C1–C2_Å": 1.52, "bonded": "C to 2 Nb and 1 Si"}, "top": {"eV_against_the_top_on_the_structures_mesh": 0.0, "parting_C1–C2_Å": 2.08, "bonded": "C to 2 Nb and 1 Si; C to 1 Si"}, "after": {"eV_against_the_top_on_the_structures_mesh": -1.41, "parting_C1–C2_Å": 3.12, "bonded": "C to 2 Nb and 1 Si; C to 1 Si"}}, "at_the_top": {"bonds_to_the_slab_Å": {"C1–Si(s)": [1.86], "C1–Nb(s)": [2.05, 2.14], "C2–Si(s)": [2.1]}, "own_bonds_Å": {"C2–H3": 1.1, "C2–H4": 1.1, "C2–H5": 1.1}, "bader_charge_e": -1.58, "bader_charges_e": {"C1": -1.38, "C2": -0.38, "H3": 0.05, "H4": 0.05, "H5": 0.08}, "work_function_eV": {"clean": 4.98, "with_it": 4.69}, "d_band_centre_of_the_bonded_atoms_when_clean_eV": 0.6, "largest_move_of_a_slab_atom_Å": 0.82, "wavenumbers_cm-1": "481i 114 191 288 340 364 635 704 757 1135 1347 1384 2914 3016 3064", "structure_Å": "C1 0.00 0.00 -0.15; C2 -0.62 -0.60 1.74; H3 -1.63 -0.51 2.18; H4 -0.06 -1.46 2.11; H5 -0.08 0.34 1.96; Nb(s) -1.22 1.10 -1.52; Nb(s) 1.80 -0.01 -1.13; Si(s) -1.34 -1.29 -0.10"}}, "notes_on_the_results": {"doubts": ["The top moves an atom of the slab by 0.82 Å, so it doesn't simply lie on the face as that was cut."]}, "run_times": ["a search for a fragment's poses with the learned potential PET-MAD (92 atoms): 173 s on 16 vCPUs (AMD EPYC).", "a search for a step's saddles with the learned potential PET-MAD (92 atoms): 956 s on 16 vCPUs (AMD EPYC).", "rev-vdW-DF2 search for a saddle and its ends in our DFT code, with the learned potential PET-MAD choosing the steps, 2 runs (92 atoms): 832 to 1,805 s each on 16 vCPUs (AMD EPYC, Intel Xeon).", "rev-vdW-DF2 relaxation of a slab in our DFT code (87 atoms): 33 s on 16 vCPUs (AMD EPYC).", "rev-vdW-DF2 single point on a slab in our DFT code, with a search for lower electronic states, 3 runs (87 to 92 atoms): 16 to 267 s each on 16 vCPUs (AMD EPYC, Intel Xeon).", "r²SCAN+rVV10 single point on a slab in our DFT code, with a search for lower electronic states, 2 runs (87 to 92 atoms): 126 to 320 s each on 16 vCPUs (AMD EPYC, Intel Xeon).", "optB88-vdW single point on a slab in our DFT code, with a search for lower electronic states, 2 runs (87 to 92 atoms): 36 to 40 s each on 16 vCPUs (AMD EPYC).", "RPBE single point on a slab in our DFT code, with a search for lower electronic states, 2 runs (87 to 92 atoms): 31 to 37 s each on 16 vCPUs (AMD EPYC).", "searches for saddles and their ends with a learned potential, and not DFT (92 atoms): 32 s on one shared H100.", "rev-vdW-DF2 force constants of an adsorbate by finite differences in our DFT code (92 atoms): 1,023 s on 16 vCPUs (Intel Xeon)."]}